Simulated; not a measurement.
{"material": "amorphous As₁₀Se₉₀", "family": "infrared chalcogenide glasses", "design": {"base": "Se", "second": "As", "second_percent": 10, "third": null, "third_percent": 0, "fourth": null, "fourth_percent": 0}, "nominal_atomic_percent": {"As": 10.0, "Se": 90.0}, "method": "One cell of this glass, which learned potentials quenched from the melt and DFT then relaxed. One cell's values scatter about the glass's. The melts were cooled under a load, which was chosen to bring six trial glasses near their measured densities. So fast a quench leaves more disorder than a real glass has, and the composition may really crystallise or unmix. VASP then calculated the cells in r²SCAN+rVV10 at one k-point, without spin. A cell counts as relaxed if no force is over 0.15 eV/Å. A learned potential proposes how the ions follow a strain or a field, and directions in which it slides are pinned. That can leave one cell's modulus a fifth too high. The moduli are Voigt's averages, an upper bound. Neighbours are counted within 0.4 Å of the sum of their covalent radii but not across four-membered rings, and their means are over the atoms. The mean bond length averages each kind of bond's median. The formation energy is from the elements' crystals and molecules, whose runs had their own cutoff and k-meshes, with no correction. The electrons' responses are plain r²SCAN's. The spectrum is of independent electrons on a finer mesh, with the empty bands raised by HSE06's shift. Tauc's line is fitted where α is 100,000 to 400,000 per cm. The index is at 1550 nm, from that spectrum alone. The index leaves out the defects' absorption, below the Tauc gap or under 0.25 eV in r²SCAN. A nearly gapless cell's index can be a fifth from the others'.", "check_against_measurements": {"summary": "Against measurements on chalcogenide films and glasses, this method's mean error, and its root-mean-square error in a change, were: density 3% low and 4% (32 cases, and 1 with no value); Young's modulus 14% low and 20% (32 cases); index 7% high and 11% (18 cases); dielectric constant κ 4% high and 24% (8 cases, and 2 with no value); Tauc gap 22% low and 29% (27 cases). Over amorphous materials of all sorts, they were 1% high and 2% for 50 bond lengths, and 1% high and 13% for 53 coordination numbers. Between like materials the Tauc gap did no better than predicting no change. There were too few cases to judge dielectric constant κ. No formation energy or thermal conductivity was compared.", "properties": {"density": {"bar": "met", "least_change_taken_as_resolved": "10%"}, "Young's modulus": {"bar": "missed, with an error in a change of 20%, against a bar of 13% and 44% for predicting no change", "least_change_taken_as_resolved": "22%"}, "refractive index": {"bar": "missed, with an error in a change of 11%, against a bar of 3.5% and 22% for predicting no change", "least_change_taken_as_resolved": "13%"}, "mean bond length": {"bar": "missed, with an error in a change of 2.7% among films, against a bar of 2% and 22% for predicting no change", "least_change_taken_as_resolved": "4%"}, "mean coordination number": {"bar": "missed, with an error in a change of 13% (15% among films), against a bar of 10% and 69% for predicting no change", "least_change_taken_as_resolved": "17%"}}, "failed": {"Tauc gap, between like materials": "an error in a change of 29%, against a bar of 9% and 24% for predicting no change"}}, "atoms_in_the_cell": {"As": 10, "Se": 90}, "density_g_per_cm3": 4.173, "youngs_modulus_gpa": 11.264, "mean_coordination": 2.12, "mean_bond_length_angstrom": 2.377, "formation_energy_ev_per_atom": 0.064, "bulk_modulus_gpa": 9.494, "shear_modulus_gpa": 4.325, "failures": [], "structure_from_the_learned_potential": {"cubic_cell_side_angstrom": 14.517, "positions_angstrom": {"As": [[1.346, 4.252, 12.245], [12.77, 3.858, 9.947], [9.104, 4.378, 10.616], [13.365, 13.802, 1.722], [4.692, 6.614, 1.707], [6.735, 13.527, 0.359], [14.069, 5.406, 0.885], [4.348, 8.338, 8.365], [9.485, 0.918, 13.504], [5.004, 12.349, 7.856]], "Se": [[7.855, 9.743, 5.474], [13.722, 9.941, 6.931], [5.399, 5.014, 10.04], [8.639, 4.671, 12.96], [13.254, 13.47, 12.871], [10.57, 13.754, 4.056], [4.512, 0.027, 8.739], [2.245, 0.624, 6.107], [7.087, 0.998, 13.544], [13.68, 12.726, 8.209], [8.973, 10.569, 2.003], [14.231, 9.135, 9.15], [11.999, 9.219, 13.68], [10.1, 1.137, 1.267], [10.604, 4.558, 5.287], [4.894, 13.112, 3.958], [7.634, 4.837, 2.459], [14.286, 0.206, 9.479], [8.552, 8.999, 13.725], [11.41, 11.632, 4.385], [10.968, 3.029, 11.345], [1.596, 13.772, 10.519], [13.895, 0.67, 14.351], [11.164, 2.31, 4.96], [12.904, 3.965, 2.444], [0.612, 6.139, 4.362], [10.004, 13.448, 0.23], [14.305, 0.802, 3.377], [9.805, 9.523, 6.715], [11.834, 10.646, 11.807], [2.57, 2.982, 9.168], [6.366, 11.827, 13.2], [5.578, 11.342, 2.661], [2.67, 11.696, 7.893], [0.672, 12.373, 12.263], [14.252, 9.115, 14.35], [4.084, 1.977, 5.353], [9.522, 13.899, 10.534], [8.006, 0.986, 9.722], [3.103, 10.591, 14.308], [5.76, 11.345, 9.896], [3.984, 8.628, 13.369], [4.591, 3.536, 13.04], [12.094, 9.066, 10.051], [11.498, 13.105, 7.513], [8.436, 4.234, 6.13], [1.38, 13.825, 4.428], [4.431, 0.461, 2.379], [0.621, 3.93, 3.703], [1.12, 9.063, 5.947], [12.515, 5.465, 13.58], [3.964, 4.426, 2.316], [2.974, 2.014, 12.427], [8.125, 13.46, 3.946], [10.255, 6.495, 10.584], [3.749, 7.745, 3.686], [11.834, 2.065, 8.549], [6.476, 9.4, 8.794], [14.219, 6.273, 12.161], [14.317, 2.588, 11.29], [9.854, 12.191, 8.968], [3.948, 6.835, 10.253], [6.234, 1.219, 6.168], [9.599, 5.929, 1.716], [10.987, 6.335, 8.365], [5.88, 0.45, 10.608], [7.627, 1.197, 4.287], [3.564, 6.283, 5.539], [1.053, 3.71, 0.038], [1.061, 3.649, 7.563], [2.914, 6.93, 0.04], [11.311, 10.609, 2.23], [5.243, 3.165, 0.767], [9.277, 7.188, 7.059], [14.445, 10.223, 1.922], [7.312, 7.983, 11.923], [10.733, 4.022, 0.994], [7.237, 5.601, 4.605], [5.453, 6.91, 6.813], [8.531, 11.079, 12.683], [12.943, 2.014, 6.441], [3.569, 10.241, 2.059], [4.601, 3.795, 8.225], [4.325, 13.868, 0.362], [6.703, 6.053, 13.008], [0.808, 12.365, 1.574], [13.767, 6.21, 6.311], [0.663, 5.963, 8.141], [8.298, 8.779, 3.377], [2.549, 10.922, 5.657]]}}, "structure_relaxed_by_dft": {"cubic_cell_side_angstrom": 14.622, "positions_angstrom": {"As": [[0.664, 5.047, 11.337], [12.482, 3.86, 9.512], [8.753, 4.441, 10.478], [13.699, 0.047, 2.137], [4.994, 6.394, 1.937], [6.917, 13.424, 0.419], [13.954, 5.751, 0.375], [4.836, 8.583, 7.633], [9.652, 0.947, 13.908], [5.226, 12.265, 7.988]], "Se": [[7.957, 9.727, 5.253], [13.841, 9.557, 6.911], [4.707, 6.056, 10.498], [8.524, 4.354, 12.882], [13.445, 14.073, 13.23], [10.511, 13.638, 4.561], [4.714, 14.389, 9.06], [2.61, 0.884, 6.326], [7.242, 0.879, 13.804], [13.725, 12.541, 8.673], [8.953, 10.678, 1.89], [14.133, 8.761, 9.197], [12.133, 9.97, 13.58], [10.059, 0.387, 1.571], [10.913, 4.512, 5.101], [5.019, 13.286, 4.336], [7.972, 3.517, 2.557], [14.246, 0.138, 9.558], [8.379, 8.744, 13.901], [11.504, 11.543, 4.449], [10.756, 3.159, 11.032], [1.591, 14.278, 10.614], [13.498, 1.337, 0.03], [11.707, 2.406, 4.507], [13.378, 4.279, 2.156], [14.181, 6.664, 4.784], [10.117, 13.273, 14.561], [0.664, 1.534, 3.196], [9.979, 9.312, 6.303], [12.399, 11.17, 11.558], [2.885, 3.009, 9.43], [6.404, 11.879, 13.225], [5.486, 11.365, 3.145], [2.821, 11.931, 8.054], [0.993, 13.408, 12.823], [14.308, 9.788, 14.468], [4.59, 2.15, 5.749], [9.711, 13.758, 10.547], [8.259, 0.897, 9.951], [3.124, 10.685, 0.272], [5.969, 11.063, 9.934], [4.639, 9.109, 14.029], [4.082, 2.706, 13.186], [12.054, 9.415, 10.005], [11.742, 12.979, 7.51], [8.911, 3.873, 6.168], [1.698, 14.4, 4.513], [4.922, 0.484, 2.618], [0.714, 5.176, 3.419], [1.335, 9.157, 6.03], [12.174, 5.314, 13.501], [3.841, 4.266, 2.035], [1.901, 2.246, 13.783], [8.082, 13.172, 4.577], [9.635, 6.708, 10.491], [3.7, 7.381, 3.778], [11.774, 1.91, 8.189], [6.854, 9.215, 8.781], [13.547, 6.583, 11.802], [14.157, 2.916, 11.011], [9.871, 12.238, 8.776], [3.401, 7.61, 9.345], [6.553, 1.178, 6.65], [9.334, 5.164, 1.487], [10.886, 6.503, 8.512], [6.192, 0.161, 10.822], [7.907, 0.884, 4.751], [3.947, 5.888, 5.567], [1.28, 4.598, 13.749], [1.664, 3.717, 7.579], [3.653, 7.074, 0.045], [11.286, 10.857, 2.178], [5.25, 2.973, 0.672], [9.403, 7.016, 6.778], [14.4, 10.992, 1.864], [7.006, 7.591, 12.264], [10.988, 3.69, 0.74], [7.341, 4.587, 4.515], [5.886, 6.656, 6.667], [8.413, 10.738, 12.719], [13.147, 1.755, 6.285], [3.372, 10.462, 2.58], [4.935, 4.131, 9.161], [4.525, 13.841, 0.737], [6.526, 5.566, 13.298], [0.845, 13.079, 1.599], [13.513, 5.51, 6.722], [0.675, 5.838, 8.225], [8.232, 8.801, 3.091], [2.378, 11.268, 5.852]]}}, "run_times": ["melt and quench on a learned NEP in LAMMPS, and an anneal on PET-MAD-S 1.6, 6 runs (100 atoms): 1,064 to 1,419 s each on 4 vCPUs (AMD EPYC, Intel Xeon).", "r²SCAN+rVV10 relaxation in VASP, 6 runs (100 atoms): 663 to 2,083 s each on 16 vCPUs (AMD EPYC, Intel Xeon).", "r²SCAN response to a field in VASP, 4 runs (100 atoms): 1,435 to 2,652 s each on 16 vCPUs (AMD EPYC).", "r²SCAN+rVV10 force constants in VASP, 4 runs (100 atoms): 408 to 876 s each on 16 vCPUs (AMD EPYC, Intel Xeon).", "r²SCAN+rVV10 elastic constants in VASP, 6 runs (100 atoms): 804 to 1,569 s each on 16 vCPUs (AMD EPYC, Intel Xeon).", "HSE06 levels in VASP, 4 runs (100 atoms): 183 to 246 s each on 16 vCPUs (AMD EPYC, Intel Xeon).", "r²SCAN optical spectrum in VASP, 4 runs (100 atoms): 616 to 872 s each on 16 vCPUs (AMD EPYC)."]}